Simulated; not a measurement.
{"step": "CHNH* → HCN* + H*", "face": "Al₃Sc(111)", "about": "Part of a network of reactions for the thermal atomic layer deposition of Al3Sc on itself. The slab was cut from the crystal at rev-vdW-DF2's lattice (a = 4.094 Å), and is 7.3 Å thick, with its lowest 50% of atoms held and Al and Sc outermost. In rev-vdW-DF2 it had the lowest surface energy of 9 endings of 5 low-index faces that aren't polar, each in its smallest cell, at chemical potentials midway between those of the film's equilibria with its two neighbouring solids. In rev-vdW-DF2's tests of this slab with Cl, CO and an adatom, a finer k-mesh than the energies' moved an energy of adsorption by up to 0.03 eV (2.3%), a wider cell (where the site was the same) by 0.04 eV (2.8%), and more held layers by 0.11 eV (7.6%), where the percentages are of those energies' mean size.", "method": "Plane-wave PAW DFT in our DFT code. rev-vdW-DF2 made the structures and vibrations, from starts that learned potentials proposed, and r²SCAN+rVV10, optB88-vdW and RPBE are single points on those structures. optB88-vdW is close kin to rev-vdW-DF2, so their agreement shows little, and RPBE has no dispersion, so it binds large fragments too weakly. A star marks what is adsorbed. Each fragment is alone in its cell on a clean face, where a film that grows is crowded and rough. Energies are electronic, with no zero-point energy unless they say so. The slab is Al48Sc16, with its lowest 32 atoms held, in a cell of 1.16 nm² by 22.5 Å, with a dipole correction. Its k-mesh is 2×2 shifted for structures and 3×3 shifted for energies, which are extrapolated from a Gaussian smearing of 0.2 eV. Each energy had a search for lower electronic states. rev-vdW-DF2's also tested for a magnet, and the other methods have spin only where it found one. Wavenumbers are with the slab held still, so by the reduced mass the stretch of a bond to one of its atoms is too low, by up to about half where that atom is much the lighter. Reactants and products are each at their lowest found, and apart, from runs that aren't among those timed here. Atoms count as bonded within 1.22 times the sum of their covalent radii plus 0.1 Å, and hollows of different stacking aren't told apart.", "search": "The learned potential PET-MAD began 18 scans and 40 guesses with the bonds half made, and refined the lowest, which it also tried at 24 other places. Another learned potential climbed from 32 copies of the lowest tops. DFT tried 2 of the lowest paths, and a lower one may exist. Moves between sites and conformers are taken to be faster than the step. One calculator jumped between all these structures, which is the likely cause of any warning on its trajectory's energy.", "known_errors": ["Against 15 barriers of small molecules on Ru, Rh, Ir and NiAl, derived from measurements (three are those of functionals that match molecular beams, one of them RPBE), the mean absolute error was 0.41 eV (46% of the mean size) in rev-vdW-DF2, 0.50 (55%) in r²SCAN+rVV10, 0.35 (39%) in optB88-vdW and 0.16 (18%) in RPBE. On average rev-vdW-DF2 put the 7 from the gas 0.56 eV (77%) too low, the 5 splittings on the surface 0.29 eV (31%) too low and the 3 recombinations 0.28 eV (22%) too high. In rev-vdW-DF2, 29 differences between them of over 0.2 eV (0.87 on average) were 58% off, and 86% had the right sign. So rev-vdW-DF2 missed our pass mark (0.2 eV and 25%, with differences under 50% off and 85% right in sign). RPBE met it. Trends between faces are barely tested. No measured case had a halogen, a precursor or a large ligand, or was on Mo or a silicide.", "A random 162 steps were searched again on PET-MAD alone, about three times as hard and from another seed. In rev-vdW-DF2 its top was over 0.1 eV lower (about 14% of a typical barrier) in 24, and that much higher in 11. Only 10 of the lower ones were converged saddles that lead to the products, and those were at most 0.5 eV lower.", "As a test of the program alone, VASP made r²SCAN+rVV10 single points on the same structures for 1099 steps of smaller fragments without spin. Its barriers differed from our DFT code's by a mean 0.004 eV (0.6% of their mean size), and by at most 0.03."], "outcome": "The top is a saddle that was converged on DFT's forces, with a negative curvature along its mode. DFT relaxations from its two sides gave the structures before and after it. Those could stop at 0.05 eV/Å, so either may be a shelf and no true minimum.", "top_above_the_reactants_eV": {"rev-vdW-DF2": 1.2, "r²SCAN+rVV10": 1.29, "optB88-vdW": 1.2, "RPBE": 1.23, "range": "0.09 eV, 7% of their mean size (0.09 eV without RPBE)"}, "reaction_energy_eV": {"rev-vdW-DF2": 0.17, "r²SCAN+rVV10": 0.12, "optB88-vdW": 0.08, "RPBE": 0.35, "range": "0.27 eV, 150% of their mean size (0.09 eV without RPBE)", "signs": "agree"}, "rates": {"about": "By transition-state theory, at kT/h over the highest in free energy of the top and the two sides, with no tunnelling, diffusion or count of equivalent paths. Where two fragments meet, a constant is per site, and is to be multiplied by both coverages. The adsorbate's atoms vibrate harmonically on a rigid slab, with imaginary modes and those under 50 cm⁻¹ raised to that, which understates the entropy of what is loosely bound.", "°C": [200, 300, 400], "forward": {"rev-vdW-DF2_zero_point_change_to_the_top_eV": -0.2, "rev-vdW-DF2_prefactor_over_the_top_at_300_°C_per_s": "9.7e+12", "log10_rate_constant_per_s": {"rev-vdW-DF2": [2.3, 4.2, 5.6], "r²SCAN+rVV10": [1.3, 3.4, 4.9], "optB88-vdW": [2.3, 4.2, 5.6], "RPBE": [1.9, 3.9, 5.3], "range": [1.0, 0.8, 0.7], "range_without_RPBE": [1.0, 0.8, 0.7]}}, "backward": {"rev-vdW-DF2_zero_point_change_to_the_top_eV": -0.01, "rev-vdW-DF2_prefactor_over_the_top_at_300_°C_per_s": "9.5e+12", "log10_rate_constant_per_s": {"rev-vdW-DF2": [2.2, 4.1, 5.4], "r²SCAN+rVV10": [0.6, 2.8, 4.3], "optB88-vdW": [1.2, 3.3, 4.8], "RPBE": [3.7, 5.4, 6.5], "range": [3.1, 2.6, 2.2], "range_without_RPBE": [1.6, 1.3, 1.1]}}}, "in_rev-vdW-DF2": {"apart": {"CHNH*": "C to 1 Al and 1 Sc; N to 1 Al and 1 Sc", "HCN*": "C to 2 Al and 1 Sc; N to 2 Al and 1 Sc", "H*": "H to 2 Al and 1 Sc"}, "along_the_path": {"before": {"eV_against_the_top_on_the_structures_mesh": -1.19, "parting_N3–H4_Å": 1.02, "bonded": "C to 1 Al and 1 Sc; N to 1 Al and 1 Sc"}, "top": {"eV_against_the_top_on_the_structures_mesh": 0.0, "parting_N3–H4_Å": 1.47, "bonded": "C to 1 Al and 1 Sc; N to 1 Al and 1 Sc; H to 1 Al and 1 Sc"}, "after": {"eV_against_the_top_on_the_structures_mesh": -0.63, "parting_N3–H4_Å": 2.79, "bonded": "C to 1 Al and 1 Sc; N to 1 Al and 1 Sc; H to 2 Al and 1 Sc"}}, "at_the_top": {"bonds_to_the_slab_Å": {"C1–Al(s)": [2.02], "C1–Sc(s)": [2.37], "N3–Al(s)": [1.9], "N3–Sc(s)": [2.31], "H4–Al(s)": [1.93], "H4–Sc(s)": [2.06]}, "own_bonds_Å": {"C1–H2": 1.1, "C1–N3": 1.34}, "bader_charge_e": -2.06, "bader_charges_e": {"C1": -0.34, "H2": 0.03, "N3": -1.42, "H4": -0.33}, "work_function_eV": {"clean": 4.43, "with_it": 4.46}, "d_band_centre_of_the_bonded_atoms_when_clean_eV": 1.95, "largest_move_of_a_slab_atom_Å": 0.18, "wavenumbers_cm-1": "1176i 230 298 362 419 483 683 892 1063 1178 1246 2919", "structure_Å": "C1 0.00 0.00 1.51; H2 0.12 0.56 2.45; N3 0.63 -1.18 1.37; H4 2.08 -1.32 1.18; Sc(s) 1.67 0.19 -0.18; Al(s) -1.34 0.36 0.05; Al(s) 0.15 -2.41 0.00; Al(s) 3.25 -2.24 -0.05"}}, "run_times": ["a search for a fragment's poses with the learned potential PET-MAD (68 atoms): 157 s on 16 vCPUs (AMD EPYC).", "a search for a step's saddles with the learned potential PET-MAD (68 atoms): 372 s on 16 vCPUs (AMD EPYC).", "rev-vdW-DF2 search for a saddle and its ends in our DFT code, with the learned potential PET-MAD choosing the steps, 2 runs (68 atoms): 278 to 317 s each on 16 vCPUs (AMD EPYC).", "rev-vdW-DF2 relaxation of a slab in our DFT code (64 atoms): 17 s on 16 vCPUs (AMD EPYC).", "rev-vdW-DF2 single point on a slab in our DFT code, with a search for lower electronic states, 3 runs (64 to 68 atoms): 12 to 203 s each on 16 vCPUs (AMD EPYC).", "r²SCAN+rVV10 single point on a slab in our DFT code, with a search for lower electronic states, 2 runs (64 to 68 atoms): 69 to 102 s each on 16 vCPUs (AMD EPYC).", "optB88-vdW single point on a slab in our DFT code, with a search for lower electronic states, 2 runs (64 to 68 atoms): 29 to 35 s each on 16 vCPUs (AMD EPYC).", "RPBE single point on a slab in our DFT code, with a search for lower electronic states, 2 runs (64 to 68 atoms): 25 to 27 s each on 16 vCPUs (AMD EPYC).", "searches for saddles and their ends with a learned potential, and not DFT (68 atoms): 14 s on one shared H100.", "rev-vdW-DF2 force constants of an adsorbate by finite differences in our DFT code (68 atoms): 330 s on 16 vCPUs (AMD EPYC)."]}